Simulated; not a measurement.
{"formula": "Sm3FeAlS7", "space_group": "P6_3", "property": "a calculation that gave no result", "of": {"calculation": "the electrons' response", "settings": {"functional": "hse06"}}, "method": {"name": "the electrons' response in HSE06, for the crystal as relaxed in r²SCAN", "program": "our DFT code"}, "notes": ["The remaining notes are on the crystal's structure and ground state.", "Sm is calculated as trivalent, with its 4f electrons held in the core, so their moment and levels are left out. Its PAW file is pslibrary's, regenerated with an added f projector that was set by agreement with VASP.", "Sm's empty 4f level may really lie below the conduction band, and narrow the gap.", "r²SCAN can choose the wrong magnetic order, or give one to a crystal that really has none."], "caution": "The crystal's structure or ground state is in some doubt; see the notes after the results.", "structure": {"cell": {"a": 9.79, "c": 6.169}, "sites": [["Sm", "6c", 0.1528, 0.377, 0], ["Fe", "2a", 0, 0, 0.3202], ["Al", "2b", "1/3", "2/3", 0.4231], ["S", "2b", "1/3", "2/3", 0.784], ["S", "6c", 0.0935, 0.5714, 0.2738], ["S", "6c", 0.0985, 0.2347, 0.5797]], "relaxed_in": "r²SCAN", "starting_structure": "a calculated one from the Materials Project"}, "ground_state": {"method": "r²SCAN", "program": "our DFT code", "energy_above_hull_meV_per_atom": 3, "magnetic_order_without_4f_moments": "antiferromagnetic"}, "notes_on_the_results": {"notes": ["The electrons did not reach self-consistency.", "The remaining notes are on the crystal's structure and ground state.", "A distortion to a lower symmetry strains the crystal by up to 0.5% and shifts atoms by up to 0.04 Å, which is averaged out in the structure that is given.", "Without a U, the gap in r²SCAN of a compound with moments on an open d shell can be several times too narrow."]}, "run_times": {"this_calculation": ["Our DFT code, HSE06 single point, with its SCF unconverged, 2 runs (24 atoms, 24 k-points, spin-polarised): 4.5 to 9.1 min each on 16 vCPUs (Intel Xeon)."]}}